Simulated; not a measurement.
{"formula": "Mg2Al2Te2S3", "space_group": "P-3m1", "property": "relaxed structure and formation energy", "method": {"name": "r²SCAN+rVV10", "program": "dft", "known_error": "On layered crystals in our tests, it missed measured formation enthalpies by 0.08 eV per atom and volumes by 1.9% on average. Its competing phases and elements may have used one too. Put on one zero, their energies agreed within 0.13 meV per atom in nine of ten, but about one magnetic run in fifty ended in another state."}, "notes": ["A learned potential took the relaxation's first steps, and DFT finished it. No distortion of lower symmetry was looked for, except any that an order of spins or orbitals brings, so the crystal may be unstable against one.", "The values with spin–orbit coupling rest on a further run, with no atom moved. All the others leave it out.", "The hull is built from a list of measured and predicted phases of these elements, in the same method. Most of those were relaxed by a learned potential and then loosely by DFT, which in a few left the potential's cell as it was.", "A label such as S1 counts that element's sites, in the structure's order.", "The formation energy is relative to hcp Mg, fcc Al, trigonal Te and orthorhombic S₈.", "Our list of phases has no other structure of this formula, so none was compared.", "The gap in r²SCAN+rVV10 is typically 20 to 30% too narrow, by our tests.", "With spin–orbit coupling a gap in r²SCAN+rVV10 is usually too narrow, so it needn't be nearer the real one than the gap without."], "structure": {"cell": {"a": 3.939, "c": 16.065}, "sites": [["Mg", "2d", "1/3", "2/3", 0.0915], ["Al", "2d", "1/3", "2/3", 0.6945], ["Te", "2d", "1/3", "2/3", 0.3868], ["S", "1a", 0, 0, 0], ["S", "2d", "1/3", "2/3", 0.8296]], "relaxed_in": "r²SCAN+rVV10", "before_relaxation": {"source": "a calculated one, made by putting other elements into a structure from the Materials Project or the Crystallography Open Database and relaxing it with the learned potential PET-OMat", "space_group": "P-3m1", "cell": {"a": 3.98, "c": 16.663}, "sites": [["Mg", "2d", "1/3", "2/3", 0.0885], ["Al", "2d", "1/3", "2/3", 0.7044], ["Te", "2d", "1/3", "2/3", 0.3747], ["S", "1a", 0, 0, 0], ["S", "2d", "1/3", "2/3", 0.8355]]}}, "values": {"formation_energy_eV_per_atom": -1.161, "energy_above_hull_meV_per_atom": 34, "cohesive_energy_eV_per_atom": 3.98, "band_gap_eV": 2.6, "gap_is_direct": false, "least_direct_gap_eV": 3.19, "density_g_per_cm3": 3.49, "volume_Å3_per_atom": 23.99, "magnetic_order": "none", "formation_energy_with_spin_orbit_eV_per_atom": -1.156, "band_gap_with_spin_orbit_eV": 2.35, "least_direct_gap_with_spin_orbit_eV": 3.16, "dimensions_of_bonding": 2, "is_polar": false, "nearest_neighbours_Å": {"Al–S": 2.17, "Mg–S": 2.6, "Al–Te": 2.62}, "neighbours": {"Mg": "6 S (3 at 2.60 and 3 at 2.71 Å) [MgS₆ octahedron, angles 84 to 98°]", "Al": "1 S at 2.17 Å and 3 Te at 2.62 Å [AlSTe₃ tetrahedron, angles 97 to 120°]", "Te": "3 Al at 2.62 Å", "S1": "6 Mg at 2.71 Å", "S2": "1 Al at 2.17 Å and 3 Mg at 2.60 Å"}, "shortest_distances_of_other_pairs_Å": {"Mg–Mg": 3.72, "Al–Al": 3.94}, "lowest_mixture_of_other_formulas": [{"formula": "MgAl2S4", "space_group": "Pnma", "share_of_atoms": 0.389, "formation_energy_eV_per_atom": -1.413, "structure_is_from": "the Materials Project"}, {"formula": "MgAl2Te4", "space_group": "I-4", "share_of_atoms": 0.389, "formation_energy_eV_per_atom": -0.688, "structure_is_by_analogy": true}, {"formula": "MgS", "space_group": "Fm-3m", "share_of_atoms": 0.222, "formation_energy_eV_per_atom": -1.699, "structure_is_from": "the Materials Project"}], "energy_above_that_mixture_meV_per_atom": 34}, "notes_on_the_results": {"notes": ["Through its 6 S, Mg shares edges with 9 Mg, and corners with 3 Mg (Mg–S–Mg 180°) and 3 Al. Through its 3 Te and 1 S, Al shares corners with 3 Mg and 6 Al (Al–Te–Al 97°).", "The strongest bonds, judged by their lengths, form layers, and the shortest contact between those is Te–Te at 4.29 Å.", "No moments survive from a start with parallel spins.", "The band gap is indirect, from Γ to M. The least direct gap lies at M."]}, "run_times": {"relaxation_and_ground_state": ["The learned potential PET-MAD, first guess at the structure, which DFT may not use (9 atoms): 10 s on 4 vCPUs (AMD EPYC).", "r²SCAN+rVV10 single point, 2 runs (9 atoms): 7 s (36 k-points) and 12 s (72 k-points, spin-polarised) on 4 vCPUs (Intel Xeon).", "r²SCAN+rVV10 relaxation, 2 runs (9 atoms): 12 s (72 k-points, 7 steps) and 22 s (225 k-points, 4 steps) on 4 vCPUs (Intel Xeon).", "r²SCAN+rVV10 single point with band energies, 2 runs (9 atoms, 72 k-points): 4 s (bands at 9 k-points) and 10 s (bands at 56 k-points) on 4 vCPUs.", "r²SCAN+rVV10+SOC single point with band energies (9 atoms, 36 k-points, bands at 10 k-points): 10 s on 4 vCPUs (Intel Xeon 6975P-C).", "r²SCAN+rVV10+SOC single point with band energies (9 atoms, 36 k-points, with a search for the band edges over many further k-points): 5 s on 16 vCPUs (AMD EPYC).", "Together these used 7.1 vCPU-minutes."]}}